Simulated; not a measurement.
{"formula": "MgAg4Ga2", "space_group": "Fddd", "property": "optical response and colour of a metal", "method": {"name": "r²SCAN", "program": "dft", "known_error": "In our tests on 21 metals, its reflectance near 633 nm missed the measured one by 4 percentage points in the median, but by 19 to 28 in copper, TiN and AuAl₂, and in an earlier test by 38 in VN."}, "notes": ["The spectrum is that of independent particles, without local fields or spin–orbit coupling. The free electrons' damping isn't calculated, but taken as 0.1 eV. The transitions between bands are smeared by 0.1 eV, and their lifetimes, which would smooth peaks and dips, are left out.", "A reflectance is a flat surface's at normal incidence, and the colour is that of its mirror reflection in daylight. They and ε are means over polarisations. The film is free-standing and has that mean ε, and the sunlight is AM1.5G. The sphere is far smaller than the wavelength, and a value for a range is a mean over photon energy.", "r²SCAN puts the filled d bands of Ag too high, so any transitions from them begin too low, in a true metal by some tenths of an eV.", "The lowest plasmon is taken as the first energy at which ε₁ rises through zero with an ε₂ under 2, or under 5 if that zero is sharp. The strongest peak of energy loss can lie far higher. Over 8 eV ε₁ often grazes zero, so the plasmon can be many eV wide, and another zero could have counted. Its energy hasn't been tested against measurement."], "structure": {"origin_choice": 2, "cell": {"a": 5.4, "b": 10.438, "c": 17.829}, "sites": [["Mg", "8a", 0.125, 0.125, 0.125], ["Ag", "32h", 0.0007, 0.002, 0.2759], ["Ga", "16g", 0.125, 0.125, 0.4019]], "relaxed_in": "r²SCAN", "starting_structure": "a calculated one from the Alexandria database"}, "values": {"unscreened_plasma_energy_of_free_electrons_eV": 5.3, "least_unscreened_plasma_energy_over_polarisations_eV": 4.93, "polarisation_of_plasmon_and_onset": "along a", "lowest_plasmon_eV": 9.65, "interband_onset_eV": null, "reflectance_percent": {"450 nm": 73, "550 nm": 75, "633 nm": 73, "650 nm": 73}, "permittivity_at_633_nm": {"ε1": -20, "ε2": 27}, "interband_ε2": {"0.5 eV": 56, "0.75 eV": 59, "1 eV": 61, "1.25 eV": 51, "1.5 eV": 39, "2 eV": 25, "3 eV": 7.8, "5 eV": 2.9}, "plasmonic_quality_−ε1/ε2_at_633_nm": 0.73, "colour_CIELAB": {"L*": 89, "a*": -1, "b*": 1, "C*": 1}, "sunlight_absorbed_by_an_opaque_piece_percent": 26, "daylight_through_a_10_nm_film_percent": 17, "width_of_hyperbolic_range_eV": 0.0, "absorption_of_a_small_sphere_in_water_um2_per_um3": {"400 to 700 nm": 11, "700 to 1350 nm": 2.9}, "mean_interband_ε2_from_800_to_2500_nm": 54}, "ground_state": {"method": "r²SCAN", "program": "dft", "energy_above_hull_meV_per_atom": 54, "magnetic_order": "none"}, "notes_on_the_results": {"notes": ["The free electrons' plasma energy is 5.30 eV (5.8 along a, 5.1 along b and 4.9 along c). The plasmon is given for light polarised along a, where the crystal conducts best. With the transitions between bands, the lowest plasmon lies at 9.65 eV, where that polarisation's ε₁ rises through zero and ε₂, with the free electrons' part, is 1.5.", "For light polarised along a, the ε₂ of the transitions between bands is already over 1 at 0.3 eV, the lowest energy that is looked at, so no onset is given. A clear window, in which it stays under 1 just above the plasmon, is looked for only where the plasmon lies under 5 eV.", "At 633 nm, by axis, ε is −26 + 24i along a, −11 + 22i along b and −22 + 34i along c. Depending on the polarisation, it reflects 78% along a, 66% along b and 74% along c, a contrast of 12 points.", "The absorption of a small sphere of it in water has no strong, clear peak between 0.5 and 5 eV, but rises to 169 μm² per μm³ by 5 eV. The sphere's plasmon needs ε₁ near −3.5 and a small ε₂.", "From 0.79 eV to 0.88 eV, ε₁ is negative for one polarisation and positive for another. But to count as hyperbolic it has to be larger in size than ε₂ in both, and no such range is 0.05 eV wide. Within that stretch it comes nearest at 0.84 eV, where ε is −31 + 82i along a, −6.7 + 51i along b and 1.5 + 70i along c."]}, "run_times": {"this_property": ["r²SCAN single point with independent-particle optics (14 atoms, 320 k-points, 160-point k-mesh for the optics, 188 bands, k·p interpolation between the k-points): 75 s on 16 vCPUs (Intel Xeon)."]}}